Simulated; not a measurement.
{"formula": "Hf4Mo2C3As3", "space_group": "C2/c", "property": "relaxed structure and formation energy", "method": {"name": "r²SCAN", "program": "dft", "known_error": "On compounds other than oxides and halides in our tests, it missed measured formation enthalpies by 0.06 eV per atom and volumes by 1.6% on average. Its competing phases and elements may have used any of our builds. Put on one zero, their energies agreed within 0.13 meV per atom in nine of ten, but about one magnetic run in fifty ended in another state."}, "notes": ["A learned potential took the relaxation's first steps, and DFT finished it. No distortion of lower symmetry was looked for, except any that an order of spins or orbitals brings, so the crystal may be unstable against one.", "The values with spin–orbit coupling rest on a further run, with no atom moved. All the others leave it out.", "The hull is built from a list of measured and predicted phases of these elements, in the same method. Most of those were relaxed by a learned potential and then loosely by DFT, which in a few left the potential's cell as it was.", "In our tests the cohesive energies of 22 transition metals missed by 0.4 eV per atom on average, and a compound carries its elements' errors in proportion.", "The states at the Fermi level are averaged over about 0.1 eV.", "A label such as Hf1 counts that element's sites, in the structure's order.", "Our list of phases has no other structure of this formula, so none was compared."], "values": {"formation_energy_eV_per_atom": -0.822, "energy_above_hull_meV_per_atom": 20, "cohesive_energy_eV_per_atom": 6.5, "band_gap_eV": 0.0, "states_at_fermi_level_per_eV_per_atom": 0.27, "unenhanced_sommerfeld_coefficient_mJ_per_K2_per_mol_of_atoms": 0.64, "density_g_per_cm3": 10.88, "volume_Å3_per_atom": 14.84, "magnetic_order": "none", "formation_energy_with_spin_orbit_eV_per_atom": -0.822, "band_gap_with_spin_orbit_eV": 0.0, "states_at_fermi_level_with_spin_orbit_per_eV_per_atom": 0.27, "dimensions_of_bonding": 3, "is_polar": false, "nearest_neighbours_Å": {"Mo–C": 2.18, "Hf–C": 2.28, "Mo–As": 2.67}, "neighbours": {"Hf1 and Hf2": "3 C at 2.28 to 2.31 Å, 3 As at 2.69 to 2.71 Å, 4 Mo (1 at 2.96 to 2.97 and 3 at 3.35 to 3.40 Å) and 6 Hf at 3.13 to 3.58 Å [HfC₃As₃ octahedron, angles 80 to 95°]", "Mo": "3 C (1 at 2.18 and 2 at 2.23 Å), 3 As (1 at 2.67, 1 at 2.68 and 1 at 2.72 Å), 1 Mo at 2.85 Å and 8 Hf (2 at 2.96 to 2.97 and 6 at 3.35 to 3.40 Å) [MoC₃As₃ octahedron, angles 71 to 101°]", "C1": "2 Mo at 2.18 Å and 4 Hf (2 at 2.30 and 2 at 2.31 Å)", "C2": "2 Mo at 2.23 Å and 4 Hf (2 at 2.28 and 2 at 2.30 Å)", "As1": "2 Mo at 2.68 Å and 4 Hf at 2.70 Å", "As2": "2 Mo at 2.67 and 2.72 Å, 4 Hf (2 at 2.69, 1 at 2.70 and 1 at 2.71 Å) and 2 As at 3.13 Å"}, "lowest_mixture_of_other_formulas": [{"formula": "Hf4C3As", "space_group": "P6_3/mmc", "share_of_atoms": 0.667, "formation_energy_eV_per_atom": -1.107, "structure_is_from": "OQMD"}, {"formula": "Mo5As4", "space_group": "I4/m", "share_of_atoms": 0.214, "formation_energy_eV_per_atom": -0.315, "structure_is_from": "the Materials Project"}, {"formula": "Mo2As3", "space_group": "C2/m", "share_of_atoms": 0.119, "formation_energy_eV_per_atom": -0.299, "structure_is_from": "the Materials Project"}], "energy_above_that_mixture_meV_per_atom": 20}, "structure": {"cell": {"a": 10.098, "b": 5.851, "c": 12.508, "beta": 105.49}, "sites": [["Hf", "8f", 0.1172, 0.0832, 0.1017], ["Hf", "8f", 0.2162, 0.0837, 0.3983], ["Mo", "8f", 0.0575, 0.4151, 0.9156], ["C", "4c", 0.25, 0.25, 0], ["C", "8f", 0.0846, 0.2461, 0.5001], ["As", "4e", 0, 0.8917, 0.25], ["As", "8f", 0.1551, 0.428, 0.251]], "relaxed_in": "r²SCAN", "before_relaxation": {"source": "a calculated one from the Open Quantum Materials Database", "space_group": "C2/c", "cell": {"a": 10.089, "b": 5.842, "c": 12.634, "beta": 105.32}, "sites": [["Hf", "8f", 0.117, 0.0825, 0.1011], ["Hf", "8f", 0.216, 0.0841, 0.399], ["Mo", "8f", 0.0581, 0.4144, 0.9156], ["C", "4c", 0.25, 0.25, 0], ["C", "8f", 0.0842, 0.2473, 0.5], ["As", "4e", 0, 0.8914, 0.25], ["As", "8f", 0.1549, 0.4284, 0.2508]]}}, "notes_on_the_results": {"notes": ["Through its 3 C and 3 As, each Hf shares a face with 1 Hf, edges with 5 Hf and 4 Mo, and corners with 5 Hf (Hf–C/As–Hf 131 to 180°) and 4 Mo. Through its 3 C and 3 As, Mo shares a face with 1 Mo, edges with 8 Hf and 1 Mo, and corners with 8 Hf and 1 Mo (Mo–C–Mo 180°).", "The formation energy is relative to hcp Hf, bcc Mo, graphite and black As (not its usual form).", "No lower state came from starting with parallel or opposed spins."]}, "run_times": {"relaxation_and_ground_state": ["The learned potential PET-MAD, first guess at the structure, which DFT may not use (24 atoms): 13 s on 4 vCPUs (Intel Xeon).", "r²SCAN single point, 12 runs: from 12 s (24 atoms, 96 k-points, light settings) to 3.0 min (24 atoms, 288 k-points) on 16 vCPUs (Intel Xeon), summing to 10 min.", "r²SCAN relaxation (24 atoms, 120 k-points, 6 steps): 47 s on 16 vCPUs (Intel Xeon).", "r²SCAN single point with band energies (24 atoms, 144 k-points, bands at 202 k-points): 87 s on 16 vCPUs (Intel Xeon).", "r²SCAN single point with density of states (24 atoms, 50 k-points, 400-point k-mesh for the density of states): 34 s on 16 vCPUs (Intel Xeon).", "r²SCAN+SOC single point with density of states (24 atoms, 50 k-points, 400-point k-mesh for the density of states): 2.3 min on 16 vCPUs (Intel Xeon).", "Together these used 4.1 vCPU-hours."]}}